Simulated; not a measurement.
{"formula": "Mg6IrPt5", "space_group": "P2/m", "property": "Bader charges", "method": {"name": "r²SCAN, with Bader's analysis of the density", "program": "our DFT code", "known_error": "In our tests on over 100 crystals, our DFT code's and VASP's mean charges of an element differed by 0.01 e in the median, and by about 0.3 e at most, in perchlorates, where our DFT code's match a calculation with all the electrons."}, "notes": ["Sites are numbered by element in the order of the structure's list, and are given only where an element's atoms differ by 0.05 e or more.", "A Bader charge is not an oxidation state: in a salt it's usually smaller, and in an alloy it also counts how the atoms share the space.", "Our own script averages the atoms' charges, and gives any maximum of the density on a bond between two like atoms of a non-metal or metalloid to those atoms.", "Electrons between the atoms, as in an electride, count as an atom's unless the density has a maximum there.", "The values leave out spin–orbit coupling."], "values": {"mean_charges_e": {"Mg": 1.63, "Ir": -1.72, "Pt": -1.61}, "charges_of_unlike_sites_e": {"Pt1": -1.66, "Pt2": -1.62, "Pt3": -1.57}, "mean_basin_volumes_Å3": {"Mg": 5.0, "Ir": 25.9, "Pt": 25.5}}, "structure": {"cell": {"a": 4.483, "b": 6.099, "c": 6.918, "beta": 104.32}, "sites": [["Mg", "2i", 0, 0.2482, 0], ["Mg", "4o", 0.3361, 0.2483, 0.6697], ["Ir", "1d", 0.5, 0, 0], ["Pt", "1e", 0.5, 0.5, 0], ["Pt", "2m", 0.165, 0, 0.3333], ["Pt", "2n", 0.1667, 0.5, 0.336]], "relaxed_in": "r²SCAN", "starting_structure": "a calculated one from the Alexandria database"}, "ground_state": {"method": "r²SCAN", "program": "our DFT code", "energy_above_hull_meV_per_atom": 17, "magnetic_order": "none"}, "run_times": {"this_property": ["Our DFT code, r²SCAN single point with Bader charges (12 atoms, 504 k-points): 23 s on 16 vCPUs (AMD EPYC)."]}}